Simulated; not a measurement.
{"formula": "KTbGeS4", "space_group": "P2_1", "property": "dielectric response", "method": {"name": "r²SCAN perturbation theory for the field, and r²SCAN+rVV10 finite displacements for the vibrations, at 0 K", "program": "our DFT code", "known_error": "In our tests against measurements, in r²SCAN, electronic permittivities of main-group and closed-shell compounds were typically 4% too high (65 crystals), and static ones under 20 were 4% off (85, mostly measured at room temperature), but no tested crystal had 4f in the core without being an oxide."}, "notes": ["The indices and the reflectance, at normal incidence, hold well below the gap and above the vibrations, and the polarisability is by Clausius and Mossotti's relation. A single permittivity is a mean over directions, and the single index and the reflectance follow from the mean electronic permittivity. The principal indices are listed lowest first, and the birefringence is their spread.", "Tensors have x along a and y in the plane of a and b, and a Born tensor is that of the atom at its site's listed position, with a row for each direction of the field. An element's sites are numbered in the structure's order.", "The listed frequencies are harmonic, at Γ and transverse, with each degenerate set given once. Stability away from Γ wasn't calculated.", "The static permittivity is for a cell that keeps its shape, so it leaves out any part from a piezoelectric strain.", "The remaining notes are on the crystal's structure and ground state.", "Tb is calculated as trivalent, with its 4f electrons held in the core, so their moment and levels are left out. Its PAW file is pslibrary's, regenerated with an added f projector that was set by agreement with VASP.", "The gap in r²SCAN+rVV10 is usually too narrow, but the 4f levels that are left out, above all Pr's and Tb's, can really lie inside a wide gap, and make the real one narrower still."], "structure": {"cell": {"a": 6.466, "b": 6.64, "c": 8.518, "beta": 107.81}, "sites": [["K", "2a", 0.2389, 0, 0.4374], ["Tb", "2a", 0.2707, 0.0145, 0.9478], ["Ge", "2a", 0.2782, 0.4805, 0.1781], ["S", "2a", 0.0682, 0.4172, 0.9247], ["S", "2a", 0.0769, 0.478, 0.3415], ["S", "2a", 0.4714, 0.7413, 0.7767], ["S", "2a", 0.4854, 0.7517, 0.2067]], "relaxed_in": "r²SCAN+rVV10", "starting_structure": "a measured one from the Crystallography Open Database"}, "values": {"static_permittivity": 9.36, "electronic_permittivity": 4.57, "ionic_permittivity": 4.79, "refractive_index": 2.14, "principal_refractive_indices": [1.955, 2.197, 2.25], "birefringence": 0.295, "reflectance_below_the_gap": 0.131, "electronic_polarisability_Å3_per_formula_unit": 22.6, "static_permittivity_tensor": [[11.0, 0, -0.09], [0, 10.7, 0], [-0.09, 0, 6.36]], "electronic_permittivity_tensor": [[5.06, 0, -0.06], [0, 4.83, 0], [-0.06, 0, 3.83]], "born_charges_e": [{"site": "K", "mean": 1.35, "tensor": [[1.15, 0.01, -0.01], [-0.01, 1.16, 0], [-0.09, -0.02, 1.73]]}, {"site": "Tb", "mean": 3.36, "tensor": [[4.38, 0.03, -0.23], [0, 3.55, -0.09], [0.11, 0.17, 2.16]]}, {"site": "Ge", "mean": 2.34, "tensor": [[2.97, 0.04, 0], [-0.01, 2.51, 0.38], [-0.3, 0.01, 1.56]]}, {"site": "S1", "mean": -1.81, "tensor": [[-2.24, 0.41, -0.19], [0.39, -1.82, -0.37], [-0.14, -0.17, -1.36]]}, {"site": "S2", "mean": -1.73, "tensor": [[-2.34, 0.08, 0.14], [0.12, -1.09, 0.04], [0.3, 0.12, -1.75]]}, {"site": "S3", "mean": -1.74, "tensor": [[-1.94, 0.07, 0.06], [-0.05, -2.09, 0.2], [0.04, 0.07, -1.2]]}, {"site": "S4", "mean": -1.78, "tensor": [[-1.97, 0.03, 0.23], [-0.1, -2.22, 0.3], [0.09, 0.19, -1.15]]}], "infrared_active_frequencies_cm-1": [73, 75, 76, 79, 80, 83, 86, 96, 105, 107, 121, 123, 127, 134, 138, 141, 143, 152, 157, 172, 190, 196, 200, 211, 220, 234, 236, 248, 251, 266, 280, 380, 382, 384, 388, 408, 413, 425, 426], "permittivity_that_each_adds": [0.14, 0.05, 0.05, 0.16, 0.01, 0.0, 0.0, 0.93, 0.02, 0.02, 0.08, 0.01, 0.01, 0.0, 0.56, 0.84, 0.0, 0.01, 0.09, 0.04, 0.03, 0.23, 0.22, 0.06, 0.02, 0.12, 0.44, 0.2, 0.01, 0.0, 0.04, 0.1, 0.02, 0.05, 0.0, 0.02, 0.07, 0.14, 0.0], "other_optical_frequencies_cm-1": [], "highest_polar_longitudinal_frequency_cm-1": 447}, "ground_state": {"method": "r²SCAN+rVV10", "program": "our DFT code", "energy_above_hull_meV_per_atom": 0, "magnetic_order_without_4f_moments": "none"}, "notes_on_the_results": {"notes": ["Of the 4.79 that the ions add to the mean permittivity, 0.93 comes from the vibration at 96 cm⁻¹ (kinetic energy 46% S, 29% Tb and 17% Ge), 0.84 from that at 141 cm⁻¹ (46% Tb, 27% S and 25% Ge) and 0.56 from that at 138 cm⁻¹ (75% K and 14% S). The lowest vibration that adds 0.1 or more is at 73 cm⁻¹ (79% K and 12% Tb), and adds 0.14. The polar vibrations' mean frequency, weighted by what each adds and taken over inverse squares, is 129 cm⁻¹.", "The lowest optical vibration's kinetic energy is 79% K and 12% Tb, and the highest one's 66% S and 34% Ge."]}, "run_times": {"this_property": ["Our DFT code, r²SCAN+rVV10 finite-difference Γ-point phonons with their ground state (14 atoms, 48 k-points): 18 min on 16 vCPUs (AMD EPYC).", "Our DFT code, r²SCAN DFPT permittivity and Born charges with their ground state (14 atoms, 48 k-points, 192-point k-mesh for the field's response in a reduced basis, 640-point k-mesh for the sum of the electric susceptibility): 2.8 min on 16 vCPUs (AMD EPYC).", "Together these used 5.6 vCPU-hours."]}}